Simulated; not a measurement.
{"step": "TaI5* → TaI4* + I*", "covered_by": "H*, 24 in the cell, or 17.2 a nm²", "face": "Al₃Ta(110)", "about": "Part of a network of reactions for the thermal atomic layer deposition of Al3Ta on itself. The slab was cut from the crystal at rev-vdW-DF2's lattice (a = 3.846, c = 8.550 Å), and is 8.1 Å thick, with its lowest 57% of atoms held and Al outermost. In rev-vdW-DF2 it had the lowest surface energy of 23 endings of 9 low-index faces that aren't polar, each in its smallest cell, at chemical potentials midway between those of the film's equilibria with its two neighbouring solids. In rev-vdW-DF2's tests of this slab with Cl, CO and an adatom, a finer k-mesh than the energies' moved an energy of adsorption by up to 0.01 eV (0.7%), a wider cell (where the site was the same) by 0.01 eV (0.6%), and more held layers by 0.04 eV (2.3%), where the percentages are of those energies' mean size.", "method": "Plane-wave PAW DFT in our DFT code. rev-vdW-DF2 made the structures and vibrations, from starts that learned potentials proposed, and r²SCAN+rVV10, optB88-vdW and RPBE are single points on those structures. optB88-vdW is close kin to rev-vdW-DF2, so their agreement shows little. RPBE has no dispersion, so it binds large fragments too weakly, to the slab and to each other. A star marks what is adsorbed. Energies are electronic, with no zero-point energy unless they say so. PET-MAD ran with D3 dispersion. The slab is Al66Ta18, with its lowest 48 atoms held, in a cell of 1.40 nm² by 27.5 Å, with a dipole correction. Its k-mesh is 2×2 shifted for structures and 3×3 for energies, which are extrapolated from a Gaussian smearing of 0.2 eV. Each energy had a search for lower electronic states. rev-vdW-DF2's also tested for a magnet, and the other methods have spin only where it found one. In a bond or a structure the slab's atoms are marked (s) and the layer's (l), and z is from the slab's highest atom under the layer alone. Atoms count as bonded within 1.22 times the sum of their covalent radii plus 0.1 Å, and hollows of different stacking aren't told apart. Wavenumbers are with the slab held still, so by the reduced mass the stretch of a bond to one of its atoms is too low, by up to about half where that atom is much the lighter. The layer is held still too, so the stretch of a heavy atom's bond to one of its light atoms can be several times too low. The layer's copies are spectators, and whatever the equation names is added to them. Every structure has that same count, which stay whole on the slab but are arranged anew, and its energy is taken against the layer alone, as its own search arranged it, which needn't be the lowest way. What is added can squeeze the spectators into the rest of a small cell, which can cost more than on a wide face at this coverage. Only a metal atom that is added, bare or in a complex, may bond to spectators, and not if one of its ligands is their like. Any other bond to one counts as another species, and so as another step. Whether such a layer would form, or last at a process's temperature, isn't tested here. Each reactant and product is at its lowest found, in a cell of its own with the whole layer. But TaI5* was sought by landing the free molecule, so a lower form may lie behind a barrier. A path may pass through such a form, and the values still count from the given one.", "the_layer_alone_in_rev-vdW-DF2": {"copies_by_their_bonds": {"H to 2 Al": 11, "H to 1 Al and 1 Ta": 6, "H to 1 Al": 3, "H to 2 Al and 1 Ta": 2, "H to 1 Ta": 2}, "copies_under_a_slab_atom": 1, "it_rebuilds_the_face": "It moves atoms of the slab by up to about 1.6 Å."}, "search": "The learned potential PET-MAD began 18 scans and 40 guesses with the bonds half made, tried tops in 80 further arrangements of the spectators, and refined the lowest. DFT tried 3 of its lowest paths, and a lower one may exist. Moves between sites, of the spectators too, are taken to be faster than the step.", "known_errors": ["Against 15 barriers of small molecules on Ru, Rh, Ir and NiAl, derived from measurements (three are those of functionals that match molecular beams, one of them RPBE), the mean absolute error was 0.41 eV (46% of the mean size) in rev-vdW-DF2, 0.50 (55%) in r²SCAN+rVV10, 0.35 (39%) in optB88-vdW and 0.16 (18%) in RPBE. On average rev-vdW-DF2 put the 7 from the gas 0.56 eV (77%) too low, the 5 splittings on the surface 0.29 eV (31%) too low and the 3 recombinations 0.28 eV (22%) too high. In rev-vdW-DF2, 29 differences between them of over 0.2 eV (0.87 on average) were 58% off, and 86% had the right sign. So rev-vdW-DF2 missed our pass mark (0.2 eV and 25%, with differences under 50% off and 85% right in sign). RPBE met it. Trends between faces are barely tested. No measured case had a halogen, a precursor or a large ligand, or was on Mo or a silicide.", "In all 26 whole reactions that were checked against tabulated enthalpies (of metal halides, carbonyls and RuO₄), all four methods put the way from the gaseous precursor to the film too far uphill, by a mean 1.6 to 1.9 eV a molecule (47% to 57% of the mean size). Their spread doesn't show this error, and how it's shared among the steps is unknown.", "That check is of clean faces. Among spectators only two values were checked, water's binding among O on Ru and CO's barrier to burning among O on Rh (with 0.44 of a layer, against the measured 0.5), and the mean absolute error was 0.18 eV (20% of the mean size) in rev-vdW-DF2, 0.33 (37%) in r²SCAN+rVV10, 0.18 (21%) in optB88-vdW and 0.27 (30%) in RPBE. These are too few for a pass.", "A lower arrangement may exist. A fragment that is no step's reactant has seldom had such a start.", "Of 161 random states and tops on covered faces, a search twice as long from another seed found one lower by over 0.1 eV for 29 (18%), by 1.12 eV at most, and only a higher one for 25. It found one for 1 of the 2 that had none.", "In 14 random cases with no spin in the narrower cells, VASP's r²SCAN+rVV10 gave the saddles' heights over their two ends within 0.008 eV of this program's on average (1.0% of their mean size), and 0.04 eV at worst."], "outcome": "The top is a saddle that was converged on DFT's forces, with a negative curvature along its mode. DFT relaxations from its two sides gave the structures before and after it. Those could stop at 0.05 eV/Å, so either may be a shelf and no true minimum.", "top_above_the_reactants_eV": {"covered": {"rev-vdW-DF2": 0.04, "r²SCAN+rVV10": 0.07, "optB88-vdW": 0.04, "RPBE": 0.14, "range": "0.10 eV, of values near zero (0.03 eV without RPBE)"}, "clean": {"rev-vdW-DF2": 0.12, "r²SCAN+rVV10": 0.36, "optB88-vdW": 0.17, "RPBE": 0.27}}, "top_above_the_free_molecule_eV": {"covered": {"rev-vdW-DF2": -1.87, "r²SCAN+rVV10": -2.12, "optB88-vdW": -1.99, "RPBE": -0.17, "range": "1.95 eV, 127% of their mean size (0.25 eV without RPBE)", "signs": "agree"}, "clean": {"rev-vdW-DF2": -2.57, "r²SCAN+rVV10": -2.53, "optB88-vdW": -2.49, "RPBE": -0.83}}, "rise_of_the_top_from_the_clean_face_eV": {"rev-vdW-DF2": 0.7, "r²SCAN+rVV10": 0.41, "optB88-vdW": 0.5, "RPBE": 0.66, "range": "0.29 eV, 51% of their mean size (0.29 eV without RPBE)", "signs": "agree"}, "rates": {"about": "By transition-state theory, at kT/h over the highest in free energy of the top and the two sides, with no tunnelling, diffusion or count of equivalent paths. Where two fragments meet, a constant is per site, and is to be multiplied by both coverages. The adsorbate's atoms vibrate harmonically on a rigid slab, with imaginary modes and those under 50 cm⁻¹ raised to that, which understates the entropy of what is loosely bound. They leave out the layer's own vibrations and the entropy of its arrangements. The products apart have no energy here, so no rise to them is counted.", "°C": [200, 300, 400], "forward": {"rev-vdW-DF2_zero_point_change_to_the_top_eV": 0.0, "rev-vdW-DF2_prefactor_over_the_top_at_300_°C_per_s": "1.5e+12", "log10_rate_constant_per_s": {"rev-vdW-DF2": [11.8, 11.9, 11.9], "r²SCAN+rVV10": [11.5, 11.6, 11.7], "optB88-vdW": [11.8, 11.9, 11.9], "RPBE": [10.7, 11.0, 11.1], "range": [1.1, 0.9, 0.8], "range_without_RPBE": [0.3, 0.3, 0.2]}}, "from_the_gas": {"about": "Of an ideal gas that is trapped at every collision, and then either leaves or takes this step, on 15 sites a nm². It assumes a free way to where the path begins, which may be a ready hole in the layer, so the real chance may be orders of magnitude lower.", "collisions_per_site_and_s_at_10_Pa": [2800.0, 2600.0, 2400.0], "log10_chance_per_collision_if_the_way_in_is_free": {"rev-vdW-DF2": [0.0, 0.0, 0.0], "r²SCAN+rVV10": [0.0, 0.0, 0.0], "optB88-vdW": [0.0, 0.0, 0.0], "RPBE": [-4.5, -4.6, -4.7], "range": [4.5, 4.6, 4.7], "range_without_RPBE": [0.0, 0.0, 0.0]}}}, "in_rev-vdW-DF2": {"apart": {"TaI5*": "I to 1 Al; Ta to a spectator's H"}, "along_the_path": {"before": {"eV_against_the_top_on_the_structures_mesh": -0.04, "parting_Ta1–I4_Å": 3.0, "bonded": "I to 1 Al; Ta to a spectator's H"}, "top": {"eV_against_the_top_on_the_structures_mesh": 0.0, "parting_Ta1–I4_Å": 3.23, "bonded": "Ta to 1 Al; I to 1 Al; Ta to a spectator's H"}, "after": {"eV_against_the_top_on_the_structures_mesh": -0.56, "parting_Ta1–I4_Å": 5.63, "bonded": "Ta to 1 Al; I to 1 Al (×2); Ta to a spectator's H (×2)"}}, "at_the_top": {"bonds_to_the_slab_Å": {"Ta1–Al(s)": [3.41], "I4–Al(s)": [2.68]}, "own_bonds_Å": {"Ta1–I2": 2.69, "Ta1–I3": 2.74, "Ta1–I4": 3.23, "Ta1–I5": 2.68, "Ta1–I6": 2.66}, "bader_charge_e": -0.36, "bader_charges_e": {"Ta1": 1.7, "I2": -0.38, "I3": -0.4, "I4": -0.56, "I5": -0.37, "I6": -0.35}, "work_function_eV": {"the_layer_alone": 4.42, "with_it": 4.7}, "moment_of_the_cell_μB": 0.35, "wavenumbers_cm-1": "6i 17 25 39 41 51 55 61 62 69 77 80 100 114 142 181 183 194", "to_the_nearest_spectators_Å": ["Ta1–H(l) 1.84", "Ta1–H(l) 2.71", "I3–H(l) 2.88"], "structure_Å": "Ta1 0.00 0.00 2.53; I2 -0.77 2.56 2.18; I3 1.17 -2.45 2.21; I4 2.99 1.16 2.13; I5 -2.45 -1.03 2.87; I6 0.70 0.23 5.09; Al(s) 0.46 0.30 -0.84; Al(s) 3.39 0.96 -0.52; H(l) 0.75 0.18 0.86; H(l) -1.17 -0.24 0.10; H(l) 1.79 -2.34 -0.60"}}, "notes": ["TaI5* is bound differently on the clean face (Ta to 3 Al and 1 Ta; I to 2 Al (×2); I to 1 Al (×2)), so the two faces' values are of unlike states.", "The two faces' tops are bound in unlike ways, so their difference includes a change of path."], "doubts": ["The barrier to getting through the layer from the gas has no estimate here, and may be what limits this step.", "Some of these results are doubtful; see the notes after them."], "notes_on_the_results": {"doubts": ["TaI5*, with the layer, moves an atom of the slab by about 1.58 Å, so it doesn't simply lie on the face as that was cut.", "On PET-MAD 21 of 112 starts of TaI5* broke up, so it may split where it reaches the slab, as most of those starts put it in a ready hole in the layer. Its state is only the lowest that stayed whole.", "In rev-vdW-DF2 1 of 5 starts of TaI5* on the clean face didn't stay as they were. The lowest of those became TaI4* + I*, 1.18 eV below the given state, which may be short-lived.", "The top, with the layer, moves an atom of the slab by about 1.59 Å, so it doesn't simply lie on the face as that was cut."]}, "run_times": ["a search for a fragment's layers with the learned potential PET-MAD (117 atoms): 1,854 s on 16 vCPUs (AMD EPYC).", "anneals by molecular dynamics, and relaxations with a learned potential, and not DFT (108 atoms): 93 s on one shared H100.", "relaxations with a learned potential, and not DFT (108 atoms): 1 s on one shared H100.", "rev-vdW-DF2 relaxation of a slab in our DFT code, 5 runs (108 atoms): 49 to 226 s each on 16 vCPUs (AMD EPYC, Intel Xeon).", "rev-vdW-DF2 single point on a slab in our DFT code, with a search for lower electronic states, 4 runs (108 to 114 atoms): 101 to 739 s each on 16 vCPUs (AMD EPYC, Intel Xeon).", "a search for a fragment's poses with the learned potential PET-MAD (90 atoms): 703 s on 16 vCPUs (Intel Xeon).", "a search for a step's saddles with the learned potential PET-MAD, 2 runs (90 to 114 atoms): 1,010 to 3,036 s each on 16 vCPUs (AMD EPYC, Intel Xeon).", "a search for a fragment's poses among spectators with the learned potential PET-MAD (114 atoms): 1,792 s on 16 vCPUs (Intel Xeon).", "rev-vdW-DF2 search for a saddle and its ends in our DFT code, with the learned potential PET-MAD choosing the steps (114 atoms): 1,548 s on 16 vCPUs (Intel Xeon).", "r²SCAN+rVV10 single point on a slab in our DFT code, with a search for lower electronic states (108 atoms): 330 s on 16 vCPUs (Intel Xeon).", "optB88-vdW single point on a slab in our DFT code, with a search for lower electronic states (108 atoms): 209 s on 16 vCPUs (Intel Xeon).", "RPBE single point on a slab in our DFT code, with a search for lower electronic states (108 atoms): 35 s on 16 vCPUs (AMD EPYC).", "r²SCAN+rVV10 single point on a slab in our DFT code, with a search for lower electronic states (114 atoms): 304 s on 32 vCPUs (Intel Xeon).", "optB88-vdW single point on a slab in our DFT code, with a search for lower electronic states (114 atoms): 345 s on 32 vCPUs (Intel Xeon).", "RPBE single point on a slab in our DFT code, with a search for lower electronic states (114 atoms): 248 s on 32 vCPUs (AMD EPYC).", "rev-vdW-DF2 force constants of an adsorbate by finite differences in our DFT code (114 atoms): 1,982 s on 16 vCPUs (Intel Xeon)."]}